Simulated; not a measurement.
{"formula": "AgPdSe2", "space_group": "R3m", "property": "electric field gradients and quadrupole couplings", "method": {"name": "r²SCAN", "program": "dft", "known_error": "In our tests on 74 crystals, 83 quadrupole couplings of various elements lay typically 10% from the measured ones, and within 25% four times in five, though small ones can be far off."}, "notes": ["The gradients are for atoms at rest. Vzz is the tensor's principal value of largest size. A site's number counts its element's sites in the structure's order."], "caution": "Some of these results are doubtful; see the notes after them.", "values": {"sites": {"Ag": {"Vzz_1e21_V_per_m2": -8.02, "asymmetry": 0.0, "Vzz_axis": "along c (towards a neighbouring Se)"}, "Pd": {"Vzz_1e21_V_per_m2": null}, "Se1": {"Vzz_1e21_V_per_m2": -0.16, "asymmetry": 0.0}, "Se2": {"Vzz_1e21_V_per_m2": -2.54, "asymmetry": 0.0}}}, "structure": {"cell": {"a": 3.815, "c": 20.57}, "sites": [["Ag", "3a", 0, 0, 0], ["Pd", "3a", 0, 0, 0.1494], ["Se", "3a", 0, 0, 0.4145], ["Se", "3a", 0, 0, 0.8776]], "relaxed_in": "r²SCAN", "starting_structure": "a calculated one from the Alexandria database"}, "ground_state": {"method": "r²SCAN", "program": "dft", "energy_above_hull_meV_per_atom": 98, "magnetic_order": "none"}, "notes_on_the_results": {"notes": ["In 10²¹ V/m², Vzz comes out as +1.75 (asymmetry 0.00) at Pd. That isn't given as a value, since it's what is left of large parts that cancel, on which our codes have disagreed.", "By Löwdin's projections, Ag's d orbitals hold 9.85 electrons, and dxy + dx²−y² − (dxz + dyz)/2 − dz² is +0.05, with z along the axis of Vzz. These counts move charge from anions to cations, so they compare only between sites with like neighbours, and to about 0.03 electron. A positive imbalance makes Vzz more positive, but uneven p orbitals, which aren't counted, often outweigh it.", "At Se1 and Se2, a coarser mesh of k-points may change the gradient by up to a quarter, or by 0.04 × 10²¹ V/m² where it is small."]}, "run_times": {"this_property": ["r²SCAN single point with electric field gradients, 2 runs (4 atoms): 27 s (5,324 k-points) and 43 s (13,500 k-points) on 16 vCPUs (Intel Xeon).", "r²SCAN single point (4 atoms, 2,916 k-points): 61 s on 4 vCPUs (Intel Xeon).", "Together these used 23 vCPU-minutes."]}}